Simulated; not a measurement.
{"formula": "MgHfPt2Al2", "space_group": "P-3m1", "property": "relaxed structure and formation energy", "method": {"name": "r²SCAN", "program": "dft", "known_error": "On alloys and other crystals with few anions or none in our tests, it missed measured formation enthalpies by 0.05 eV per atom and volumes by 1.5% on average. Its competing phases and elements may have used any of our builds. Put on one zero, their energies agreed within 0.13 meV per atom in nine of ten, but about one magnetic run in fifty ended in another state."}, "notes": ["A learned potential took the relaxation's first steps, and DFT finished it. No distortion of lower symmetry was looked for, except any that an order of spins or orbitals brings, so the crystal may be unstable against one.", "The values with spin–orbit coupling rest on a further run, with no atom moved. All the others leave it out.", "The hull is built from a list of measured and predicted phases of these elements, in the same method. Most of those were relaxed by a learned potential and then loosely by DFT, which in a few left the potential's cell as it was.", "In our tests the cohesive energies of 22 transition metals missed by 0.4 eV per atom on average, and a compound carries its elements' errors in proportion.", "The states at the Fermi level are averaged over about 0.1 eV.", "Our list of phases has no other structure of this formula, so none was compared."], "structure": {"cell": {"a": 4.377, "c": 5.972}, "sites": [["Mg", "1a", 0, 0, 0], ["Hf", "1b", 0, 0, 0.5], ["Pt", "2d", "1/3", "2/3", 0.2546], ["Al", "2d", "1/3", "2/3", 0.779]], "relaxed_in": "r²SCAN", "before_relaxation": {"source": "a calculated one from the Alexandria database", "space_group": "P-3m1", "cell": {"a": 4.401, "c": 6.005}, "sites": [["Mg", "1a", 0, 0, 0], ["Hf", "1b", 0, 0, 0.5], ["Pt", "2d", "1/3", "2/3", 0.2558], ["Al", "2d", "1/3", "2/3", 0.7761]]}}, "values": {"formation_energy_eV_per_atom": -0.938, "energy_above_hull_meV_per_atom": 80, "cohesive_energy_eV_per_atom": 5.37, "band_gap_eV": 0.0, "states_at_fermi_level_per_eV_per_atom": 0.41, "unenhanced_sommerfeld_coefficient_mJ_per_K2_per_mol_of_atoms": 0.96, "density_g_per_cm3": 10.84, "volume_Å3_per_atom": 16.51, "magnetic_order": "none", "formation_energy_with_spin_orbit_eV_per_atom": -0.931, "band_gap_with_spin_orbit_eV": 0.0, "states_at_fermi_level_with_spin_orbit_per_eV_per_atom": 0.39, "dimensions_of_bonding": 3, "is_polar": false, "nearest_neighbours_Å": {"Pt–Al": 2.54, "Mg–Al": 2.85, "Hf–Pt": 2.92}, "neighbours": {"Mg": "6 Al at 2.85 Å, 6 Pt at 2.95 Å and 2 Hf at 2.99 Å", "Hf": "6 Pt at 2.92 Å, 2 Mg at 2.99 Å and 6 Al at 3.03 Å", "Pt": "5 Al (3 at 2.54, 1 at 2.84 and 1 at 3.13 Å), 3 Hf at 2.92 Å and 3 Mg at 2.95 Å", "Al": "5 Pt (3 at 2.54, 1 at 2.84 and 1 at 3.13 Å), 3 Mg at 2.85 Å and 3 Hf at 3.03 Å"}, "shortest_distances_of_other_pairs_Å": {"Al–Al": 3.65, "Pt–Pt": 3.87}, "lowest_mixture_of_other_formulas": [{"formula": "HfPtAl", "space_group": "P-62c", "share_of_atoms": 0.5, "formation_energy_eV_per_atom": -1.118, "structure_is_from": "the Materials Project"}, {"formula": "MgPtAl", "space_group": "Pnma", "share_of_atoms": 0.5, "formation_energy_eV_per_atom": -0.919, "structure_is_by_analogy": true}], "energy_above_that_mixture_meV_per_atom": 80}, "notes_on_the_results": {"notes": ["The formation energy is relative to hcp Mg, hcp Hf, fcc Pt and fcc Al.", "No lower state came from starting with parallel or opposed spins."]}, "run_times": {"relaxation_and_ground_state": ["The learned potential PET-MAD, first guess at the structure, which DFT may not use (6 atoms): 13 s on 4 vCPUs (AMD EPYC).", "r²SCAN single point, 7 runs: from 8 s (6 atoms, 384 k-points, light settings) to 15 s (12 atoms, 192 k-points, spin-polarised, light settings) on 4 vCPUs (AMD EPYC), summing to 75 s.", "r²SCAN single point, 2 runs (12 atoms, 192 k-points, spin-polarised, light settings): 10 to 12 s each on 16 vCPUs (AMD EPYC).", "r²SCAN relaxation (6 atoms, 525 k-points, 6 steps): 19 s on 4 vCPUs (AMD EPYC).", "r²SCAN single point with band energies (6 atoms, 486 k-points, bands at 231 k-points): 17 s on 4 vCPUs (AMD EPYC).", "r²SCAN single point with density of states (6 atoms, 240 k-points, 1,920-point k-mesh for the density of states): 8 s on 4 vCPUs (AMD EPYC).", "r²SCAN+SOC single point with density of states (6 atoms, 240 k-points, 1,920-point k-mesh for the density of states): 14 s on 16 vCPUs (AMD EPYC).", "Together these used 18 vCPU-minutes."]}}